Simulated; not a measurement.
{"material": "amorphous Ge₇₄Bi₂₀Al₆ oxide", "family": "optical oxide films and glasses", "design": {"base": "Ge", "second": "Al", "second_percent": 6, "third": "Bi", "third_percent": 20, "fourth": null, "fourth_percent": 0}, "nominal_atomic_percent": {"Al": 2.09, "Bi": 6.97, "Ge": 25.78, "O": 65.16}, "method": "One cell of this glass, which learned potentials quenched from the melt and DFT then relaxed. One cell's values scatter about the glass's. Springs kept the hot anions from pairing. So fast a quench leaves more disorder than a real glass has, and the composition may really crystallise or unmix. VASP then calculated the cells in r²SCAN+rVV10 at one k-point, without spin. A cell counts as relaxed if no force is over 0.15 eV/Å. A learned potential proposes how the ions follow a strain or a field, and directions in which it slides are pinned. That can leave one cell's modulus a fifth too high. The moduli are Voigt's averages, an upper bound. Neighbours are counted within 1.32 times the cation's usual distance to its three nearest anions, and their means are over the cations. The mean bond length averages each kind of bond's median. The formation energy is from the elements' crystals and molecules, whose runs had their own cutoff and k-meshes, with no correction. The electrons' responses are plain r²SCAN's. The spectrum is of independent electrons on a finer mesh, with the empty bands raised by HSE06's shift. Tauc's line is fitted where α is 30,000 to 200,000 per cm, and no gap is given where it ends well below the cells' lowest transitions. The index is at 633 nm, from ε∞ in a finite field, with that spectrum's dispersion.", "check_against_measurements": {"summary": "Against measurements on dense films and bulk glasses of oxides and oxynitrides, this method's mean error, and its root-mean-square error in a change, were: density 1% low and 5% (45 cases); Young's modulus 18% low and 21% (29 cases); index 1% high and 3% (34 cases); dielectric constant κ 3% low and 37% (76 cases); Tauc gap 13% low and 23% (31 cases, and 1 with no value). Over amorphous materials of all sorts, they were 1% high and 2% for 50 bond lengths, and 1% high and 13% for 53 coordination numbers. No formation energy or thermal conductivity was compared.", "properties": {"density": {"bar": "met", "least_change_taken_as_resolved": "12%"}, "Young's modulus": {"bar": "missed, with an error in a change of 21% (23% among films), against a bar of 11% and 64% for predicting no change", "least_change_taken_as_resolved": "26%"}, "refractive index": {"bar": "missed, with an error in a change of 4.1% among films, against a bar of 3.5% and 19% for predicting no change", "least_change_taken_as_resolved": "7%"}, "dielectric constant κ": {"bar": "missed, with an error in a change of 37% (45% among films), against a bar of 15% and 90% for predicting no change", "least_change_taken_as_resolved": "57%"}, "Tauc gap": {"bar": "missed, with an error in a change of 23%, against a bar of 9% and 39% for predicting no change", "least_change_taken_as_resolved": "26%"}, "mean bond length": {"bar": "missed, with an error in a change of 2.7% among films, against a bar of 2% and 22% for predicting no change", "least_change_taken_as_resolved": "4%"}, "mean coordination number": {"bar": "missed, with an error in a change of 13% (15% among films), against a bar of 10% and 69% for predicting no change", "least_change_taken_as_resolved": "17%"}}}, "atoms_in_the_cell": {"Al": 3, "Bi": 7, "Ge": 25, "O": 65}, "density_g_per_cm3": 4.856, "youngs_modulus_gpa": 48.203, "mean_coordination": 4.543, "mean_bond_length_angstrom": 1.905, "formation_energy_ev_per_atom": -1.782, "bulk_modulus_gpa": 30.163, "shear_modulus_gpa": 19.537, "failures": [], "structure_from_the_learned_potential": {"cubic_cell_side_angstrom": 11.53, "positions_angstrom": {"Al": [[1.879, 7.008, 8.546], [1.813, 4.024, 6.962], [4.379, 2.324, 8.09]], "Bi": [[9.621, 1.449, 2.148], [11.166, 2.559, 5.591], [11.236, 9.021, 10.45], [5.458, 8.455, 3.908], [3.668, 7.719, 11.037], [3.816, 4.731, 1.923], [1.665, 7.456, 2.816]], "Ge": [[7.82, 8.263, 9.224], [10.4, 9.441, 2.01], [9.619, 8.557, 6.685], [6.56, 6.97, 1.12], [5.382, 11.395, 1.189], [5.362, 11.214, 6.646], [9.065, 5.255, 8.405], [3.868, 5.63, 5.074], [0.012, 10.466, 4.72], [2.361, 0.655, 6.06], [7.159, 3.343, 7.049], [2.829, 4.424, 9.849], [6.348, 3.731, 4.226], [11.333, 5.976, 6.448], [5.61, 10.273, 9.646], [0.638, 1.011, 10.856], [7.787, 9.901, 0.278], [11.416, 3.624, 9.436], [7.497, 1.091, 5.086], [2.958, 10.604, 3.324], [8.434, 4.781, 2.139], [3.159, 9.595, 7.556], [9.613, 7.025, 4.163], [1.327, 1.781, 2.302], [3.952, 1.959, 11.041]], "O": [[0.16, 1.395, 0.988], [4.131, 1.029, 6.869], [2.949, 3.39, 8.42], [9.601, 8.097, 2.777], [3.865, 9.793, 9.139], [3.205, 6.112, 9.489], [1.192, 4.308, 10.411], [1.437, 9.623, 4.159], [0.21, 8.815, 1.069], [1.906, 2.375, 6.023], [8.042, 3.853, 8.436], [3.389, 8.78, 3.007], [3.313, 0.092, 4.704], [5.355, 6.434, 11.521], [10.993, 2.043, 10.07], [6.098, 11.198, 8.196], [8.039, 6.031, 0.985], [2.372, 3.116, 2.088], [4.783, 7.068, 5.298], [6.812, 8.712, 1.226], [7.827, 1.758, 6.678], [0.575, 10.91, 10.369], [2.412, 8.08, 7.315], [4.459, 9.745, 6.335], [1.428, 7.907, 9.99], [4.78, 1.528, 0.968], [2.689, 6.537, 1.084], [9.794, 5.148, 6.799], [9.453, 10.317, 0.836], [11.232, 6.909, 4.853], [4.799, 10.497, 11.307], [10.834, 7.521, 7.408], [7.113, 11.286, 1.395], [2.79, 5.825, 3.653], [4.662, 10.815, 2.667], [3.884, 3.776, 11.096], [8.63, 7.742, 5.435], [0.333, 3.207, 7.815], [8.039, 6.611, 8.672], [6.609, 11.136, 5.403], [3.2, 5.003, 6.471], [1.041, 5.687, 7.762], [4.791, 1.583, 9.604], [2.029, 10.922, 7.257], [11.465, 2.147, 3.356], [10.671, 10.72, 3.181], [9.432, 3.506, 1.59], [6.881, 4.094, 2.61], [8.625, 9.22, 7.95], [10.377, 9.904, 5.865], [0.603, 4.543, 5.593], [6.219, 1.995, 4.284], [4.705, 4.306, 4.191], [7.256, 10.682, 10.337], [7.327, 4.304, 5.55], [9.144, 5.462, 3.605], [5.751, 6.75, 2.685], [10.229, 4.899, 9.659], [8.598, 8.471, 10.778], [0.58, 0.441, 5.373], [8.996, 1.226, 4.251], [2.002, 0.144, 2.289], [5.499, 3.386, 7.383], [2.288, 1.535, 10.803], [6.093, 8.526, 9.355]]}}, "structure_relaxed_by_dft": {"cubic_cell_side_angstrom": 11.458, "positions_angstrom": {"Al": [[1.917, 6.962, 8.487], [1.794, 4.011, 6.924], [4.356, 2.288, 8.071]], "Bi": [[9.556, 1.444, 2.091], [11.063, 2.587, 5.516], [11.143, 8.922, 10.347], [5.47, 8.407, 3.905], [3.676, 7.715, 10.971], [3.848, 4.721, 1.911], [1.635, 7.386, 2.801]], "Ge": [[7.683, 8.182, 9.173], [10.377, 9.398, 1.971], [9.496, 8.54, 6.65], [6.546, 6.924, 1.115], [5.377, 11.329, 1.242], [5.34, 11.134, 6.571], [8.987, 5.237, 8.347], [3.885, 5.589, 5.078], [11.442, 10.42, 4.711], [2.332, 0.695, 6.007], [7.135, 3.255, 7.03], [2.829, 4.403, 9.806], [6.338, 3.648, 4.175], [11.262, 5.986, 6.416], [5.534, 10.265, 9.604], [0.58, 0.985, 10.753], [7.746, 9.848, 0.285], [11.327, 3.646, 9.395], [7.473, 1.019, 5.025], [2.943, 10.511, 3.31], [8.433, 4.743, 2.097], [3.107, 9.562, 7.493], [9.54, 7.007, 4.12], [1.338, 1.735, 2.263], [3.907, 1.916, 11.017]], "O": [[0.131, 1.278, 0.986], [4.119, 1.033, 6.812], [2.921, 3.346, 8.386], [9.563, 8.029, 2.693], [3.793, 9.797, 9.086], [3.232, 6.083, 9.427], [1.187, 4.322, 10.371], [1.398, 9.553, 4.141], [0.278, 8.79, 1.04], [1.89, 2.412, 5.962], [8.086, 3.748, 8.382], [3.372, 8.696, 3.015], [3.276, 0.136, 4.647], [5.333, 6.369, 11.458], [10.864, 2.085, 10.058], [6.08, 11.105, 8.121], [8.034, 5.997, 0.947], [2.396, 3.06, 2.026], [4.836, 7.003, 5.324], [6.776, 8.672, 1.27], [7.713, 1.635, 6.659], [0.482, 10.847, 10.155], [2.378, 8.037, 7.23], [4.404, 9.681, 6.256], [1.473, 7.888, 9.912], [4.768, 1.531, 1.017], [2.679, 6.49, 1.072], [9.708, 5.164, 6.732], [9.443, 10.259, 0.765], [11.159, 6.952, 4.83], [4.748, 10.441, 11.287], [10.714, 7.514, 7.396], [7.118, 11.235, 1.425], [2.809, 5.785, 3.65], [4.677, 10.711, 2.71], [3.887, 3.739, 11.043], [8.526, 7.753, 5.358], [0.313, 3.196, 7.774], [7.872, 6.531, 8.606], [6.586, 10.976, 5.321], [3.188, 5.001, 6.482], [1.021, 5.667, 7.742], [4.736, 1.494, 9.573], [1.976, 10.887, 7.198], [11.398, 2.149, 3.302], [10.566, 10.668, 3.169], [9.491, 3.521, 1.538], [6.893, 4.001, 2.557], [8.468, 9.164, 7.907], [10.261, 9.916, 5.879], [0.6, 4.569, 5.545], [6.187, 1.907, 4.208], [4.701, 4.243, 4.19], [7.193, 10.651, 10.286], [7.33, 4.189, 5.512], [9.079, 5.427, 3.598], [5.759, 6.66, 2.69], [10.17, 4.961, 9.608], [8.492, 8.388, 10.719], [0.556, 0.482, 5.324], [8.989, 1.25, 4.238], [2.016, 0.089, 2.214], [5.488, 3.378, 7.425], [2.238, 1.509, 10.767], [5.964, 8.483, 9.362]]}}, "run_times": ["melt and quench on the learned potential PET-MAD-S 1.6 (with VASP's single points, to correct its pressure), 6 runs (98 to 103 atoms): 6,860 to 11,616 s each on 4 vCPUs (AMD EPYC).", "r²SCAN+rVV10 relaxation in VASP, 6 runs (98 to 103 atoms): 1,177 to 4,368 s each on 16 vCPUs (AMD EPYC, Intel Xeon).", "r²SCAN response to a field in VASP, 4 runs (98 to 103 atoms): 2,099 to 6,297 s each on 16 vCPUs (AMD EPYC, Intel Xeon).", "r²SCAN response to a field in VASP (again, by damped steps, as the Born charges had missed their sum rule), 2 runs (103 atoms): 3,841 to 4,710 s each on 16 vCPUs (AMD EPYC).", "r²SCAN+rVV10 force constants in VASP, 2 runs (103 atoms): 1,507 to 1,527 s each on 16 vCPUs (AMD EPYC).", "r²SCAN+rVV10 elastic constants in VASP, 6 runs (98 to 103 atoms): 2,188 to 3,167 s each on 16 vCPUs (AMD EPYC, Intel Xeon).", "HSE06 levels in VASP, 4 runs (98 to 103 atoms): 297 to 404 s each on 16 vCPUs (AMD EPYC, Intel Xeon).", "r²SCAN optical spectrum in VASP, 4 runs (98 to 103 atoms): 722 to 1,988 s each on 16 vCPUs (AMD EPYC, Intel Xeon).", "r²SCAN response to a field in VASP (again, by damped steps, as the Born charges had missed their sum rule), with no result, 2 runs: 8,066 to 8,248 s each on 16 vCPUs (AMD EPYC)."]}